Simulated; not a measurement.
{"formula": "C14H19NO3", "space_group": "P2_1", "property": "band gap", "method": {"name": "HSE06, without phonons or spin–orbit coupling, but for the values that name the coupling", "program": "dft", "known_error": "In our tests on crystals of molecules or rare-gas atoms, HSE06's gap was 2 to 4.6 eV narrower than our G₀W₀'s and 3.8 narrower than one measured band gap, though 0.3 above one edge of absorption."}, "notes": ["HSE06's band edges were sought on its k-mesh, at points where the ground state's bands lie at or near their edges, and where its own levels pointed to a narrower gap. So a place that symmetry doesn't fix is usually taken from those bands, and is only rough.", "Coordinates of k are in the reciprocal axes of the conventional cell."], "values": {"band_gap_eV": 5.6, "gap_type": "indirect, but nearly direct", "valence_top_at": "Γ", "conduction_bottom_at": "near k = (0.29, 0.27, −0.35)", "least_direct_gap_eV": 5.62, "least_direct_gap_at": "zone-boundary point k = (0.5, 0, −0.5)", "band_gap_with_spin_orbit_eV": 5.6}, "structure": {"cell": {"a": 6.027, "b": 8.208, "c": 13.194, "beta": 104.09}, "sites": [["C", "2a", 0.0213, -0.0052, 0.2092], ["C", "2a", 0.0219, 0.6058, 0.0764], ["C", "2a", 0.0684, 0.0833, 0.0303], ["C", "2a", 0.0689, 0.5256, 0.9067], ["C", "2a", 0.0855, 0.7825, 0.7405], ["C", "2a", 0.1632, 0.5561, 0.6481], ["C", "2a", 0.2021, 0.0035, 0.6278], ["C", "2a", 0.2478, 0.7002, 0.5986], ["C", "2a", 0.2566, 0.8377, 0.6778], ["C", "2a", 0.2513, 0.5737, 0.1206], ["C", "2a", 0.2801, 0, 0.2491], ["C", "2a", 0.2989, 0.4922, 0.952], ["C", "2a", 0.3728, 0.0509, 0.5644], ["C", "2a", 0.3906, 0.5172, 0.0579], ["H", "2a", 0.0359, 0.3734, 0.7746], ["H", "2a", 0.0876, 0.1468, 0.8746], ["H", "2a", 0.0312, 0.9977, 0.574], ["H", "2a", 0.0867, 0.3296, 0.2943], ["H", "2a", 0.1334, 0.8184, 0.8225], ["H", "2a", 0.1213, 0.7263, 0.5255], ["H", "2a", 0.1737, 0.2251, 0.6797], ["H", "2a", 0.2472, 0.1109, 0.0633], ["H", "2a", 0.2764, 0.2797, 0.5384], ["H", "2a", 0.3266, 0.973, 0.3325], ["H", "2a", 0.3491, 0.1195, 0.2373], ["H", "2a", 0.3231, 0.5926, 0.2034], ["H", "2a", 0.3592, 0.909, 0.2088], ["H", "2a", 0.4059, 0.4444, 0.9035], ["H", "2a", 0.4104, 0.675, 0.5796], ["H", "2a", 0.3944, 0.9492, 0.5141], ["H", "2a", 0.4273, 0.8428, 0.7312], ["H", "2a", 0.4303, 0.9924, 0.9077], ["H", "2a", 0.4597, 0.5744, 0.3815], ["O", "2a", 0.1596, 0.4127, 0.6172], ["O", "2a", 0.2027, 0.1161, 0.7099], ["O", "2a", 0.3007, 0.1857, 0.4971], ["N", "2a", 0.0886, 0.6052, 0.7308]], "relaxed_in": "r²SCAN+rVV10", "starting_structure": "a measured one from the Crystallography Open Database"}, "ground_state": {"method": "r²SCAN+rVV10", "program": "dft", "energy_above_hull_meV_per_atom": 141, "band_gap_eV": 4.76, "magnetic_order": "none"}, "notes_on_the_results": {"notes": ["Spin–orbit coupling doesn't change the gap in r²SCAN on this structure, and so is taken not to change HSE06's."]}, "run_times": {"this_property": ["HSE06 single point with band energies (74 atoms, 12 k-points, bands at 7 k-points): 56 s on 16 vCPUs (Intel Xeon).", "r²SCAN single point, 2 runs (74 atoms): 15 s (16 k-points) and 44 s (72 k-points) on 16 vCPUs (Intel Xeon).", "r²SCAN single point with band energies, 2 runs (74 atoms, 16 k-points): 34 s (bands at 90 k-points) and 36 s (bands at 29 k-points) on 16 vCPUs.", "r²SCAN+SOC single point with band energies (74 atoms, 16 k-points, with a search for the band edges over many further k-points): 1.9 min on 16 vCPUs (AMD EPYC).", "Together these used 79 vCPU-minutes.", "Of these, the runs added for a study of the band edges with spin–orbit coupling (methods run: r²SCAN, r²SCAN+SOC) used 64 vCPU-minutes.", "A calculation may also rest on runs that weren't added for it."]}}